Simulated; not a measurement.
{"formula": "La2Pt4Al3Sn", "space_group": "P-4m2", "property": "optical response and colour of a metal", "method": {"name": "r²SCAN", "program": "dft", "known_error": "In our tests on 21 metals, its reflectance near 633 nm missed the measured one by 4 percentage points in the median, but by 19 to 28 in copper, TiN and AuAl₂, and in an earlier test by 38 in VN."}, "notes": ["The spectrum is that of independent particles, without local fields or spin–orbit coupling. The free electrons' damping isn't calculated, but taken as 0.1 eV. The transitions between bands are smeared by 0.1 eV, and their lifetimes, which would smooth peaks and dips, are left out.", "A reflectance is a flat surface's at normal incidence, and the colour is that of its mirror reflection in daylight. They and ε are means over polarisations. The film is free-standing and has that mean ε, and the sunlight is AM1.5G. The sphere is far smaller than the wavelength, and a value for a range is a mean over photon energy.", "r²SCAN misplaces the f levels of La, so the transitions from or to them are unreliable.", "The lowest plasmon is taken as the first energy at which ε₁ rises through zero with an ε₂ under 2, or under 5 if that zero is sharp. The strongest peak of energy loss can lie far higher. Over 8 eV ε₁ often grazes zero, so the plasmon can be many eV wide, and another zero could have counted. Its energy hasn't been tested against measurement."], "structure": {"cell": {"a": 4.43, "c": 10.33}, "sites": [["La", "2g", 0, 0.5, 0.2445], ["Pt", "1a", 0, 0, 0], ["Pt", "1b", 0.5, 0.5, 0], ["Pt", "2g", 0, 0.5, 0.642], ["Al", "1c", 0.5, 0.5, 0.5], ["Al", "2g", 0, 0.5, 0.8817], ["Sn", "1d", 0, 0, 0.5]], "relaxed_in": "r²SCAN", "starting_structure": "a calculated one from the Alexandria database"}, "values": {"unscreened_plasma_energy_of_free_electrons_eV": 4.4, "least_unscreened_plasma_energy_over_polarisations_eV": 2.7, "polarisation_of_plasmon_and_onset": "across c", "lowest_plasmon_eV": 13.49, "interband_onset_eV": null, "reflectance_percent": {"450 nm": 46, "550 nm": 52, "633 nm": 58, "650 nm": 58}, "permittivity_at_633_nm": {"ε1": -5.6, "ε2": 14}, "interband_ε2": {"0.5 eV": 68, "0.75 eV": 58, "1 eV": 37, "1.25 eV": 27, "1.5 eV": 18, "2 eV": 13, "3 eV": 6.6, "5 eV": 7.6}, "plasmonic_quality_−ε1/ε2_at_633_nm": 0.41, "colour_CIELAB": {"L*": 78, "a*": -1, "b*": 7, "C*": 7}, "sunlight_absorbed_by_an_opaque_piece_percent": 38, "daylight_through_a_10_nm_film_percent": 33, "width_of_hyperbolic_range_eV": 0.0, "absorption_of_a_small_sphere_in_water_um2_per_um3": {"400 to 700 nm": 25, "700 to 1350 nm": 5.7}, "mean_interband_ε2_from_800_to_2500_nm": 40}, "ground_state": {"method": "r²SCAN", "program": "dft", "energy_above_hull_meV_per_atom": 25, "magnetic_order": "none"}, "notes_on_the_results": {"notes": ["The free electrons' plasma energy is 4.40 eV (5.0 across c and 2.7 along c). The plasmon is given for light polarised across c, where the crystal conducts best. That polarisation's ε₁ first rises through zero at 3.19 eV, but with an ε₂ of 6.3 that is too damped to count as a plasmon. The lowest zero that is sharp, or has little loss, is the plasmon at 13.49 eV.", "Up to 8 eV, the mean ε₂ of the transitions between bands has a local peak of 9.4 at 4.6 eV. For light polarised across c, the ε₂ of the transitions between bands is already over 1 at 0.3 eV, the lowest energy that is looked at, so no onset is given. A clear window, in which it stays under 1 just above the plasmon, is looked for only where the plasmon lies under 5 eV.", "At 633 nm, depending on the polarisation, it reflects 55% across c and 64% along c, a contrast of 9 points.", "Between 0.5 and 5 eV, a small sphere of it in water absorbs with its most prominent peak at 3.02 eV, where its cross-section for each volume is 39 μm² per μm³ and ε is −1.7 + 6.9i for the polarisation that absorbs most. By 5 eV that cross-section has risen further, to 61. The sphere's plasmon needs ε₁ near −3.5 and a small ε₂.", "From 5.46 eV to 6.39 eV, ε₁ is negative for one polarisation and positive for another, and that is the widest of several such stretches. But to count as hyperbolic it has to be larger in size than ε₂ in both, and no such range is 0.05 eV wide. Within that stretch it comes nearest at 5.76 eV, where ε is 0.47 + 6.2i across c and −3.0 + 7.9i along c."]}, "run_times": {"this_property": ["r²SCAN single point with independent-particle optics (10 atoms, 294 k-points, 147-point k-mesh for the optics, 166 bands, k·p interpolation between the k-points): 1.8 min on 4 vCPUs (AMD EPYC)."]}}